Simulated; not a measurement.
{"formula": "Li3PuO4", "space_group": "I4/mmm", "property": "band gap", "method": {"name": "HSE06, without phonons or spin–orbit coupling", "program": "dft", "known_error": "We have no test on such magnets, and in our tests on four magnetic dioxides of actinides HSE06 missed the measured gap by 0.3 eV on average."}, "notes": ["Whether the gap is direct is judged in the zone of the magnetic cell, which is twice as large as the crystal's primitive cell and folds its bands.", "Spin–orbit coupling, which is left out, splits a partly filled f shell, and may change this gap markedly.", "The remaining notes are on the crystal's structure and ground state.", "A partly filled 5f shell has several states in r²SCAN, and a calculation can end in one that is up to 0.1 eV per atom above the lowest, with another gap and another ranking of the magnetic orders.", "r²SCAN puts the filled 5f levels of plutonium too high and the empty ones too low, so the real gap may be much wider than r²SCAN's, as it was by 1.5 to 2 eV in our tests of three dioxides.", "r²SCAN can choose the wrong magnetic order, or give one to a crystal that really has none."], "caution": "Some of these results are doubtful; see the notes after them.", "structure": {"cell": {"a": 4.463, "c": 8.267}, "sites": [["Li", "2a", 0, 0, 0], ["Li", "4d", 0, 0.5, 0.25], ["Pu", "2b", 0, 0, 0.5], ["O", "4c", 0, 0.5, 0], ["O", "4e", 0, 0, 0.2632]], "relaxed_in": "r²SCAN", "starting_structure": "a calculated one from the Alexandria database"}, "values": {"band_gap_eV": 2.79, "gap_type": "indirect", "least_direct_gap_eV": 3.22, "band_gap_with_spin_orbit_eV": null}, "ground_state": {"method": "r²SCAN", "program": "dft", "energy_above_hull_meV_per_atom": 0, "band_gap_eV": 0.84, "band_gap_with_spin_orbit_eV": 0.77, "magnetic_order": "antiferromagnetic"}, "notes_on_the_results": {"notes": ["HSE06's state is the lower of two that were found with the d or f orbitals filled differently, by 85 meV per atom.", "HSE06 with spin–orbit coupling isn't set up here for magnets. The change that the coupling makes in r²SCAN would leave a gap of 2.72 eV, but what it does to this partly filled shell there needn't hold in HSE06.", "The remaining notes are on the crystal's structure and ground state.", "The ground state's moments on plutonium are the spins alone, without the orbital moments that spin–orbit coupling brings. The real moments on plutonium, and their order, may be quite different, or they may vanish."]}, "run_times": {"this_property": ["HSE06 single point with band energies, 2 runs (16 atoms, 60 k-points, bands at 5 k-points, spin-polarised): 4.5 to 5.2 min each on 16 vCPUs (Intel Xeon).", "PBEsol+U single point, 4 runs (16 atoms, 24 k-points, spin-polarised): 10 to 20 s each on 4 vCPUs (Intel Xeon), summing to 61 s.", "PBEsol+U search for the lowest filling of the orbitals (16 atoms, 24 k-points, spin-polarised, light settings): 47 s on 4 vCPUs (Intel Xeon).", "Together these used 2.7 vCPU-hours."]}}